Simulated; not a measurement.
{"formula": "AgMnIn4S8", "space_group": "R3m", "property": "core-level shift in X-ray photoemission", "of": {"line": "Mn 2p", "reference": "ferromagnetic MnP, in space group 62"}, "method": {"name": "r²SCAN without spin–orbit coupling, with a core electron lifted to the Fermi level on one atom in a supercell of 56 atoms, and the valence electrons relaxed (ΔSCF). Our own script subtracts the reference crystal's result", "program": "VASP 6.6.1", "known_error": "Our only tests on magnets were ten lines of Fe, Co, Ni, NiO, Co₃Sn₂S₂, CuBi₂O₄ and VN (to which r²SCAN gives moments), of which divalent Cu's lay 1.5 eV below the measured one, and the others from 0.7 below to 0.4 above, while in ionic oxides without moments most lines were about 1 eV too high."}, "notes": ["A positive shift is a higher binding energy than the reference's. The initial-state part is from the level's depth in the ground state, and the screening part is positive where the hole is screened less well than in the reference. Satellites, vibrations and surfaces are left out.", "The level's depth is from the crystal's own cell, and the screening part from two runs of the supercell with the same settings, with the hole and without. There the hole's atom is a species of its own, and the others may have softer PAW files.", "The reference was calculated at its measured structure.", "The remaining notes are on the crystal's structure and ground state.", "Without a U, r²SCAN can turn an insulating sulfide or selenide with moments into a metal, as r²SCAN did GaV₄S₈ in our tests, though most such metals had no gap in HSE06 either.", "r²SCAN can give a metal moments that are too large, or that the real one lacks, and can choose the wrong order."], "caution": "The crystal's structure or ground state is in some doubt; see the notes after the results.", "values": {"binding_energy_from_the_fermi_level_eV": 639.43, "binding_energy_shift_eV": 0.73, "initial_state_part_eV": -0.06, "screening_part_eV": 0.79, "counted_from": "the Fermi level", "reference_counted_from": "the Fermi level"}, "structure": {"cell": {"a": 7.628, "c": 18.514}, "sites": [["Ag", "3a", 0, 0, 0], ["Mn", "3a", 0, 0, 0.3742], ["In", "3a", 0, 0, 0.7569], ["In", "9b", 0.16, 0.84, 0.2146], ["S", "3a", 0, 0, 0.1364], ["S", "3a", 0, 0, 0.6211], ["S", "9b", 0.1517, 0.8483, 0.4628], ["S", "9b", 0.1815, 0.8185, 0.9656]], "relaxed_in": "r²SCAN", "starting_structure": "a calculated one from the Alexandria database"}, "ground_state": {"method": "r²SCAN", "program": "our DFT code", "energy_above_hull_meV_per_atom": 23, "magnetic_order": "ferromagnetic"}, "notes_on_the_results": {"notes": ["The spins were started in the crystal's ferromagnetic order. The calculated moment on Mn, if it is real, would split the line into a multiplet. That is left out, since the level is averaged over both spins, so a spectrum's tallest peak may lie elsewhere.", "In the reference, the hole changes its atom's moment from 1.9 to 0.3 μB, which is part of the screening there.", "The remaining notes are on the crystal's structure and ground state.", "The Mn ions lie on a symmetry axis and, by a rough count from the net moment, may have their d level partly filled. Uniform strains that split it led to no clearly lower state, but no run started from a Jahn–Teller distortion that alternates from ion to ion. So r²SCAN could have missed a gap that needs such a distortion, or an order of the orbitals or charges."]}, "run_times": {"this_property": ["VASP, r²SCAN ground state with its core levels, 2 runs (spin-polarised): 4.5 min (8 atoms, 896 k-points) and 10 min (14 atoms, 7×7×7 k-mesh) on 16 vCPUs.", "VASP, r²SCAN ΔSCF core-level binding energy from a ground state and a core-hole run, 2 runs (spin-polarised): 39 min (32 atoms, 4×4×4 k-mesh) and 59 min (56 atoms, 3×3×3 k-mesh) on 16 vCPUs (Intel Xeon).", "Together these used 30 vCPU-hours.", "Its runs, timed or not, include those on its reference."]}}